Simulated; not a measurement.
{"formula": "CaGa2Se4", "space_group": "Cccm", "property": "dielectric response", "method": {"name": "r²SCAN perturbation theory for the field, and r²SCAN+rVV10 finite displacements for the vibrations, at 0 K", "program": "dft", "known_error": "In our tests against measurements, in r²SCAN, electronic permittivities of main-group and closed-shell compounds were typically 4% too high (65 crystals), and static ones under 20 were 4% off (85, mostly measured at room temperature)."}, "notes": ["The indices and the reflectance, at normal incidence, hold well below the gap and above the vibrations, and the polarisability is by Clausius and Mossotti's relation. A single permittivity is a mean over directions, and the single index and the reflectance follow from the mean electronic permittivity. The principal indices are listed lowest first, and the birefringence is their spread.", "Tensors have x along a and y in the plane of a and b, and a Born tensor is that of the atom at its site's listed position, with a row for each direction of the field. An element's sites are numbered in the structure's order.", "The listed frequencies are harmonic, at Γ and transverse, with each degenerate set given once. Stability away from Γ wasn't calculated.", "The remaining notes are on the crystal's structure and ground state.", "The gap in r²SCAN+rVV10 is typically 20 to 30% too narrow, by our tests."], "structure": {"cell": {"a": 6.252, "b": 10.542, "c": 10.581}, "sites": [["Ca", "4a", 0, 0, 0.25], ["Ga", "8l", 0.0018, 0.2639, 0], ["Se", "8k", 0.25, 0.25, 0.1746], ["Se", "8l", 0.2296, 0.9236, 0]], "relaxed_in": "r²SCAN+rVV10", "starting_structure": "a calculated one from the Alexandria database"}, "values": {"static_permittivity": 11.7, "electronic_permittivity": 6.34, "ionic_permittivity": 5.33, "refractive_index": 2.52, "principal_refractive_indices": [2.399, 2.408, 2.734], "birefringence": 0.335, "reflectance_below_the_gap": 0.186, "electronic_polarisability_Å3_per_formula_unit": 26.7, "static_permittivity_tensor": [[13.5, 0, 0], [0, 11.4, 0], [0, 0, 10.0]], "electronic_permittivity_tensor": [[7.47, 0, 0], [0, 5.8, 0], [0, 0, 5.75]], "born_charges_e": [{"site": "Ca", "mean": 2.66, "tensor": [[2.01, 0, 0], [0, 2.97, 0], [0, 0, 3.01]]}, {"site": "Ga", "mean": 2.65, "tensor": [[3.6, -0.27, 0], [0, 2.2, 0], [0, 0, 2.14]]}, {"site": "Se1", "mean": -1.98, "tensor": [[-2.31, -0.31, 0], [-0.33, -1.59, 0], [0, 0, -2.04]]}, {"site": "Se2", "mean": -2.0, "tensor": [[-2.3, 0.19, 0], [0.25, -2.09, 0], [0, 0, -1.6]]}], "infrared_active_frequencies_cm-1": [43, 56, 95, 109, 109, 134, 140, 165, 172, 181, 213, 215, 251, 256, 256], "permittivity_that_each_adds": [0.16, 0.01, 0.37, 0.24, 0.07, 0.22, 1.17, 1.04, 0.0, 0.09, 1.01, 0.12, 0.33, 0.26, 0.24], "other_optical_frequencies_cm-1": [67, 71, 75, 79, 92, 96, 96, 102, 110, 118, 123, 144, 155, 156, 173, 203, 204, 207, 215, 216, 223, 274, 296, 297], "highest_polar_longitudinal_frequency_cm-1": 285}, "ground_state": {"method": "r²SCAN+rVV10", "program": "dft", "energy_above_hull_meV_per_atom": 10, "magnetic_order": "none"}, "notes_on_the_results": {"notes": ["Of the 5.33 that the ions add to the mean permittivity, 1.17 comes from the vibration at 140 cm⁻¹ (kinetic energy 49% Se and 47% Ca), 1.04 from that at 165 cm⁻¹ (67% Ca and 32% Se) and 1.01 from that at 213 cm⁻¹ (62% Ga and 37% Se). The lowest vibration that adds 0.1 or more is at 43 cm⁻¹ (68% Se and 32% Ga), and adds 0.16. The polar vibrations' mean frequency, weighted by what each adds and taken over inverse squares, is 132 cm⁻¹.", "The lowest optical vibration's kinetic energy is 68% Se and 32% Ga, and the highest one's 66% Ga and 32% Se.", "The structure's symmetry forbids piezoelectricity.", "The remaining notes are on the crystal's structure and ground state.", "The crystal lies 10 meV per atom above another structure of this formula, a measured one (COD 1537523) in space group Fddd."]}, "run_times": {"this_property": ["r²SCAN+rVV10 finite-difference Γ-point phonons with their ground state (14 atoms, 48 k-points): 95 s on 16 vCPUs (Intel Xeon).", "r²SCAN DFPT permittivity and Born charges with their ground state (14 atoms, 48 k-points, further k-points of its own for the field's response): 40 s on 16 vCPUs (Intel Xeon).", "Together these used 36 vCPU-minutes."]}}